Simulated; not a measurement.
{"formula": "Ag2PtF6", "space_group": "P4_2/mnm", "property": "orbital make-up of the electronic states", "method": {"name": "r²SCAN, with Löwdin's projections of the states", "program": "our DFT code", "known_error": "In our tests on 61 crystals, our DFT code and VASP agreed within 0.05 eV on a centre and 1 point on a share nine times in ten, but another choice of orbitals often changes a share by 10 to 60% of itself, and typically moves a centre by 0.1 eV, or by 0.3 for an early metal's d and 0.7 for a metal's p."}, "notes": ["Our DFT code projects the states on free atoms' orbitals, made orthogonal by Löwdin's method, and our own script averages over energy, so counts and shares are approximate.", "A shell's centre is the mean energy of the middle 80% of its filled states, over all its element's atoms, and its marks are the means around their 10% and 90% points. Its count includes its share of the bonds, so a formally empty shell has one too.", "What a shell has below the lowest energy that is counted, as in the 2s bands of N, O and F, is left out, so its count can be short.", "Energies are from the valence-band top, and states are counted down to −12 eV. A shell may have gaps between its marks, so its centre is a mean and needn't be a level. Weight in a distant band can pull a mark far out, and the centre too.", "The shares of the highest filled and the lowest empty state are means over any states that are degenerate with them. Those within 0.3 eV can differ, since a flatter band nearby can outweigh that state.", "The rest of the states lies in shells that aren't named, such as most elements' outer s, or in no orbital, as between the atoms. Most metals' empty p shells aren't projected on, so their neighbours' counts and shares take in part of that weight.", "These states are calculated without spin–orbit coupling, which would split Pt 5d.", "The remaining notes are on the crystal's structure and ground state.", "r²SCAN puts Cu's and Ag's filled d levels too high, so such a compound's gap is typically 1 to 2 eV too narrow, and can close."], "values": {"filled_shells": {"Ag 4d": {"electrons_per_atom": 9.9, "centre_eV": -0.89, "lower_mark_eV": -2.4, "upper_mark_eV": -0.2}, "Pt 5d": {"electrons_per_atom": 7.4, "centre_eV": -3.69, "lower_mark_eV": -7.2, "upper_mark_eV": -0.7}, "F 2p": {"electrons_per_atom": 5.6, "centre_eV": -4.43, "lower_mark_eV": -6.6, "upper_mark_eV": -2.0}}, "shares_within_0.3_eV_of_the_valence_band_top_percent": {"Ag 4d": 71, "F 2p": 20, "Pt 5d": 7, "the rest": 2}, "shares_within_0.3_eV_of_the_conduction_band_bottom_percent": {"Pt 5d": 53, "F 2p": 29, "Ag 4d": 2, "the rest": 16}, "shares_of_the_highest_filled_state_percent": {"Ag 4d": 65, "F 2p": 24, "Pt 5d": 9, "the rest": 1}, "shares_of_the_lowest_empty_state_percent": {"Pt 5d": 53, "F 2p": 26, "Ag 4d": 1, "the rest": 19}}, "structure": {"cell": {"a": 5.173, "c": 10.523}, "sites": [["Ag", "4e", 0, 0, 0.3376], ["Pt", "2a", 0, 0, 0], ["F", "4f", 0.2675, 0.2675, 0], ["F", "8j", 0.3214, 0.3214, 0.3614]], "relaxed_in": "r²SCAN", "starting_structure": "a calculated one from the Open Quantum Materials Database"}, "ground_state": {"method": "r²SCAN", "program": "our DFT code", "energy_above_hull_meV_per_atom": 0, "magnetic_order": "none"}, "run_times": {"this_property": ["Our DFT code, r²SCAN single point with density of states (18 atoms, 75 k-points, 726-point k-mesh for the density of states): 14 s on 16 vCPUs (AMD EPYC)."]}}